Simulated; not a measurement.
{"material": "amorphous Y₂O₃", "defect": "La in place of Y", "method": "These results are calculated by density functional theory, in the hybrid HSE06 unless a key names another functional. The film is modelled by 6 periodic cells, with no surface, which were chosen from 12 for a low energy and a wide gap. First the learned potential PET-MAD-S 1.6 quenched them from the melt at about 600 K/ps, with springs to keep hot anions from pairing. r²SCAN then aged each by keeping whichever of over 100 local disturbances lowered it, and r²SCAN+rVV10 relaxed it to zero stress. Plain r²SCAN then relaxed its atoms once more. Each site is a random Y atom of a cell. The film only relaxes about the defect, and isn't melted or annealed with it, so an impurity that was there during growth may be bonded otherwise. Our plane-wave PAW DFT code relaxed each charge at fixed volume and spin, first in r²SCAN (500 eV) from distorted starts and from the neighbouring charges' structures, and then in HSE06 (450 eV) from the best of those, at the k-point (¼, ¼, ¼), with Γ too for the band edges. Spin–orbit coupling and zero-point motion are left out. Charged cells have Kumagai and Oba's correction, and vertical levels that of Gake et al., both in our own code, with the film's dielectric constants from perturbation theory in r²SCAN, at Γ in one to three of its cells.", "known_error": "In our tests, mostly on vacancies, H and main-group guests in oxides and nitrides, a site's thermodynamic level in HSE06 moved by 0.05 eV in VASP at the same structures (root mean square), by 0.2 in a cell four times as large, and by 0.2 with 60% more starts, which moved a mean of six sites by 0.1. Most hardly moved, and a few by 1 eV or more. Those starts moved HSE06's vertical levels by 0.4 eV, and formation energies in both HSE06 and r²SCAN by 0.2, apart from two sites in Si₃N₄. Where we compared them, HSE06's gaps of such cells lay from about 1.5 eV under measured ones (SiO₂ and AlN) to about 1 over (Nb₂O₅), so whether a level near an edge is in a real film's gap isn't settled.", "check_against_measurements": "In HSE06, eleven vertical levels in amorphous oxides were 0.9 eV from measured absorption, photoemission and detrapping energies (root mean square), which misses our bar of 0.6, though an absorption also has the attraction that these leave out. The error in a change was 1.2 eV, against 2.1 for predicting none. HSE06's thermodynamic levels in two silicate glasses failed against redox potentials in melts: under 80% of pairs were in order, and changes were worse than predicting none. A melt compensates each charge and these cells don't, and the errors follow the defect's charge, by about 1 eV for each unit.", "definitions": "A level is the Fermi level at which two relaxed charges are equal in energy, whatever barrier lies between them. A vertical level keeps the atoms of its first charge, and has no attraction between electron and hole. Each method's edges are its own highest filled and lowest empty levels of the same cell with nothing added. They can be tail states, and they and the film's own traps can lie on the miscoordinated atoms that a fast quench leaves. U is the level at which a charge gains an electron less that at which it loses one. It is given only at sites where every carrier is on or beside the defect, and the spin on the La changes in both steps with no bond between anions made or broken, so its mean needn't be the difference of the mean levels. A carrier counts as spread if under about half of it lies in a sphere of 15 atoms' volume. So small a cell can't hold a shallow, hydrogen-like state. A state with no unpaired electron is spin-restricted. Each method has its own state of each charge, which is the lowest that it found, except that one with a spread carrier has to be 0.7 eV lower to count, and one with a carrier trapped elsewhere 0.5 eV. Charges that weren't tried can be lower, as the film itself can trap further carriers. A bond is any contact within 0.45 Å of the covalent radii's sum that no third atom bridges at over 80°. Formation energies have the Fermi level at the method's own valence edge, and exchange atoms with double hcp La and hcp Y. They leave out what the glass itself gained, where undoing the defect shows a gain. If the La held all the change, its formal valence would be the charge plus 3. An atom's spin or share is that in its Voronoi cell.", "charges_tried": ["+1", "0", "−1"], "site": "1 of 6", "place_angstrom": [7.08, 10.56, -0.57], "bonds_of_the_Y_that_was_there_in_r2scan": "O at 2.21, O at 2.28, O at 2.33, O at 2.33, O at 2.38, O at 2.43, O at 2.45 Å", "the_host_cells_atoms_by_number_of_bonds_in_r2scan": {"O": {"3": 5, "4": 50, "5": 8}, "Y": {"5": 7, "6": 25, "7": 10}}, "structure_before_relaxing_made_from_the_r2scan_host": {"lattice_angstrom": [[11.447, -0.63, -0.244], [-0.638, 11.466, -0.022], [-0.244, -0.023, 11.673]], "positions_angstrom": {"O1": [-1.3, 8.05, 9.41], "O2": [4.0, 6.81, 1.07], "O3": [8.8, 2.86, 5.85], "O4": [5.78, 7.63, 10.73], "O5": [1.81, 8.59, 10.9], "O6": [0.43, 0.44, 5.36], "O7": [6.65, 5.48, 5.06], "O8": [5.07, 10.52, 9.45], "O9": [8.83, 3.55, 8.6], "O10": [-0.7, 9.16, 1.56], "O11": [3.19, 5.46, 10.07], "O12": [2.24, 10.98, 5.9], "O13": [8.28, -0.29, 6.14], "O14": [6.26, 0.09, 3.66], "O15": [3.52, 0.38, 0.17], "O16": [0.03, 3.44, 5.48], "O17": [-0.06, -0.43, 8.0], "O18": [3.64, 8.21, 5.31], "O19": [1.57, 3.21, 3.0], "O20": [1.84, 8.87, 2.62], "O21": [0.8, 0.23, 2.47], "O22": [4.72, 2.77, 2.0], "O23": [3.01, 5.08, 6.77], "O24": [7.94, 8.95, 0.89], "O25": [8.37, 0.71, 9.54], "O26": [5.53, 4.9, 7.53], "O27": [2.99, 2.26, 8.83], "O28": [9.39, 0.52, 3.33], "O29": [6.64, 1.1, 11.92], "O30": [5.51, 8.12, 3.34], "O31": [0.7, 2.22, -0.08], "O32": [1.08, 6.11, 1.84], "O33": [-0.35, 8.97, 4.67], "O34": [5.81, 2.56, 5.43], "O35": [0.27, 5.18, 10.81], "O36": [4.89, 10.85, 6.35], "O37": [9.27, 5.97, 3.02], "O38": [9.59, -0.06, 0.45], "O39": [6.35, 5.49, 1.85], "O40": [11.61, 1.63, 8.48], "O41": [9.11, 3.28, -0.02], "O42": [0.09, 5.55, 8.01], "O43": [2.23, 10.83, 8.69], "O44": [5.15, 9.82, 0.6], "O45": [5.81, 1.82, 8.56], "O46": [5.98, 4.23, 10.79], "O47": [6.59, 8.0, 6.32], "O48": [10.36, 3.0, 2.43], "O49": [-0.21, 10.53, -0.76], "O50": [1.36, 8.22, 7.58], "O51": [3.91, 5.42, 4.12], "O52": [2.92, 2.34, 5.83], "O53": [8.22, 9.22, 4.02], "O54": [7.69, 6.01, 8.68], "O55": [8.14, 9.51, 9.65], "O56": [3.49, 0.3, 3.05], "O57": [7.76, 3.11, 3.06], "O58": [9.33, 6.18, -0.13], "O59": [0.42, 6.11, 4.71], "O60": [4.09, 7.62, 8.34], "O61": [9.28, 5.51, 5.91], "O62": [2.62, 3.92, 0.46], "O63": [9.37, 8.07, 6.42], "Y64": [1.16, 10.48, 4.11], "Y65": [1.22, 10.2, 0.86], "Y66": [7.77, 1.39, 4.68], "Y67": [0.34, 4.14, 1.16], "Y68": [1.62, 0.89, 7.28], "Y69": [4.86, 6.48, 6.02], "Y70": [3.28, 9.46, 7.07], "Y71": [6.36, 11.52, 7.91], "Y72": [11.13, 6.74, 6.16], "Y73": [5.57, 5.92, 9.46], "Y74": [9.8, 5.29, 9.64], "Y75": [4.41, 0.82, 4.96], "Y76": [7.59, 4.46, 6.9], "Y77": [2.62, 1.95, 1.62], "Y78": [8.35, 4.93, 1.28], "Y79": [1.99, 4.41, 4.89], "Y80": [5.32, 0.27, 1.66], "Y81": [4.69, 4.58, 0.61], "Y82": [-2.12, 10.66, 2.46], "Y83": [8.75, 1.7, 1.48], "Y84": [0.02, 1.93, 3.84], "Y85": [0.39, 9.52, 9.13], "Y86": [10.55, 3.02, 7.24], "Y87": [8.13, 7.09, 4.72], "Y88": [9.85, 4.14, 4.25], "Y89": [2.1, 6.53, 0.02], "Y90": [10.53, 0.22, 10.05], "Y91": [3.43, 7.42, 3.22], "Y92": [7.4, 2.61, 10.11], "Y93": [9.57, 10.1, 5.76], "Y94": [6.12, 7.79, 1.3], "Y95": [2.21, 6.3, 8.28], "Y96": [4.32, 3.16, 7.29], "Y97": [4.16, 0.7, 9.82], "Y98": [1.54, 3.42, 10.1], "Y99": [4.05, 8.82, 10.4], "Y100": [8.08, 8.0, 8.1], "Y101": [6.09, 9.63, 4.83], "Y102": [5.78, 4.07, 3.63], "Y103": [9.33, 8.27, 11.15], "Y104": [-0.12, 7.55, 2.96], "La105": [7.08, 10.56, -0.57]}}, "gap_in_hse06_ev": 5.4, "gap_in_r2scan_ev": 4.39, "levels": [{"charges": "+1/0", "above_valence_edge_in_hse06_ev": 1.1, "below_conduction_edge_in_hse06_ev": 4.3, "above_valence_edge_in_r2scan_ev": 0.31, "notes_on_hse06": ["Here a carrier lies mainly on the film's atoms beyond the defect's first neighbours at charge +1, in a trap that the film has anyway or that the defect made."]}, {"charges": "0/−1", "above_valence_edge_in_hse06_ev": 4.65, "below_conduction_edge_in_hse06_ev": 0.75, "above_valence_edge_in_r2scan_ev": 3.78, "notes_on_hse06": ["Here a carrier lies mainly on the film's atoms beyond the defect's first neighbours at charge −1, in a trap that the film has anyway or that the defect made."]}], "states_in_hse06": [{"charge": "+1", "unpaired_electrons": 1, "carriers": "some trapped elsewhere in the film", "lowest_of_the_charges_tried_at_fermi_levels": "below 1.10 eV", "formation_energy_in_r2scan_ev": 0.5, "correction_included_in_hse06_ev": 0.16, "bonds_of_the_added_La": "O at 2.35, O at 2.39, O at 2.43, O at 2.43, O at 2.46, O at 2.53, O at 2.56, O at 2.95 Å", "atoms_with_most_spin": [{"atom": "O31", "spin": 0.71, "from_the_added_atom_angstrom": 5.4, "bonds": "Y at 2.31, Y at 2.33, Y at 2.40 Å"}, {"atom": "O62", "spin": 0.28, "from_the_added_atom_angstrom": 7.0, "bonds": "Y at 2.23, Y at 2.29, Y at 2.29, Y at 2.34, Y at 2.93 Å"}], "other_minima": [{"uncorrected_energy_over_this_in_hse06_ev": 0.53, "unpaired_electrons": 1, "carriers": "on or beside the defect"}, {"uncorrected_energy_over_this_in_hse06_ev": 0.64, "unpaired_electrons": 1, "carriers": "on or beside the defect"}], "unpaired_electrons_tried_in_either_method": [1], "starts": {"HSE06": 3, "r²SCAN": 9}, "largest_force_ev_per_angstrom": 0.023, "relaxed_positions_of_atoms_that_moved_over_0.15_angstrom": {"O8": [4.89, 10.54, 9.36], "O11": [3.05, 5.5, 10.1], "O25": [8.26, 0.69, 9.41], "O31": [0.9, 2.38, 0.15], "O32": [1.36, 6.21, 2.01], "O35": [0.2, 5.25, 11.1], "O40": [11.5, 1.53, 8.57], "O41": [8.95, 3.34, -0.05], "O42": [0.33, 5.08, 8.4], "O46": [5.79, 4.19, 10.66], "O55": [8.32, 9.49, 9.59], "O62": [2.57, 3.76, 0.38], "Y67": [0.53, 4.28, 1.39], "Y71": [6.2, 11.57, 7.83], "Y72": [11.16, 6.87, 6.03], "Y74": [9.77, 5.19, 9.81], "Y90": [10.36, -0.06, 9.69], "Y97": [4.0, 0.73, 9.81], "Y98": [1.39, 3.59, 9.98]}}, {"charge": "0", "unpaired_electrons": 0, "lowest_of_the_charges_tried_at_fermi_levels": "above 1.10 eV and below 4.65 eV", "formation_energy_in_r2scan_ev": 0.82, "bonds_of_the_added_La": "O at 2.29, O at 2.38, O at 2.44, O at 2.45, O at 2.48, O at 2.54, O at 2.55, O at 3.01 Å", "unpaired_electrons_tried_in_either_method": [0], "starts": {"HSE06": 1, "r²SCAN": 8}, "largest_force_ev_per_angstrom": 0.019, "relaxed_positions_of_atoms_that_moved_over_0.15_angstrom": {"O8": [4.95, 10.49, 9.33]}}, {"charge": "−1", "unpaired_electrons": 1, "carriers": "some trapped elsewhere in the film", "lowest_of_the_charges_tried_at_fermi_levels": "above 4.65 eV", "formation_energy_in_r2scan_ev": 4.6, "correction_included_in_hse06_ev": 0.0, "bonds_of_the_added_La": "O at 2.29, O at 2.38, O at 2.44, O at 2.45, O at 2.48, O at 2.54, O at 2.56, O at 2.98 Å", "atoms_with_most_spin": [{"atom": "Y97", "spin": 0.22, "from_the_added_atom_angstrom": 4.0, "bonds": "O at 2.18, O at 2.21, O at 2.27, O at 2.32, O at 2.39 Å"}, {"atom": "Y81", "spin": 0.16, "from_the_added_atom_angstrom": 6.3, "bonds": "O at 2.19, O at 2.23, O at 2.24, O at 2.30, O at 2.49, O at 2.65 Å"}, {"atom": "Y98", "spin": 0.16, "from_the_added_atom_angstrom": 6.9, "bonds": "O at 2.20, O at 2.26, O at 2.29, O at 2.31, O at 2.32, O at 2.57 Å"}], "other_minima": [{"uncorrected_energy_over_this_in_hse06_ev": 0.36, "unpaired_electrons": 1}], "unpaired_electrons_tried_in_either_method": [1], "starts": {"HSE06": 2, "r²SCAN": 9}, "largest_force_ev_per_angstrom": 0.02, "relaxed_positions_of_atoms_that_moved_over_0.15_angstrom": {"O15": [3.5, 0.2, 0.2], "O27": [2.94, 2.2, 8.65], "O32": [0.86, 6.1, 1.71], "O35": [0.32, 5.12, 10.68], "O46": [6.25, 4.4, 10.91], "O62": [2.53, 4.1, 0.57], "Y98": [1.69, 3.36, 10.13]}}]}